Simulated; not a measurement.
{"formula": "Rb2HgSnBr6", "space_group": "R-3", "property": "Mössbauer parameters", "of": {"nucleus": "119Sn"}, "method": {"name": "r²SCAN+rVV10", "program": "dft", "known_error": "In our tests its isomer shifts missed 27 measured ones by 0.12 mm/s on average, and its splittings were typically a quarter off, and too large for tin(II)."}, "notes": ["The parameters are for atoms at rest. Velocities are for the γ ray of 23.87 keV. The splitting has the sign of eQVzz, for the excited level's tabulated quadrupole moment Q of −132 mb (Stone, IAEA, INDC(NDS)-0833, 2021).", "The isomer shift is against CaSnO₃ or SnO₂, from the density at the nucleus by a straight line that is fitted to the measured shifts of 27 sites. How well it ranks similar crystals hasn't been tested.", "Spin–orbit coupling is left out, which can move the gradients at and beside Hg and Sn. In our tests it moved some heavy elements' by next to nothing, and Bi's in Bi₂Se₃ by over half."], "caution": "The crystal's structure or ground state is in some doubt; see the notes after the results.", "values": {"sites": {"Sn": {"isomer_shift_mm_per_s": 3.96, "quadrupole_splitting_mm_per_s": -0.11, "Vzz_1e21_V_per_m2": 1.37, "asymmetry": 0, "Vzz_axis": "along c"}}}, "structure": {"cell": {"a": 8.012, "c": 18.754}, "sites": [["Rb", "6c", 0, 0, 0.246], ["Hg", "3a", 0, 0, 0], ["Sn", "3b", 0, 0, 0.5], ["Br", "18f", 0.0069, 0.4335, 0.7494]], "relaxed_in": "r²SCAN+rVV10", "starting_structure": "a calculated one from the Open Quantum Materials Database"}, "ground_state": {"method": "r²SCAN+rVV10", "program": "dft", "energy_above_hull_meV_per_atom": 53, "magnetic_order": "none"}, "notes_on_the_results": {"notes": ["By Löwdin's projections, Sn's valence shell holds 1.89 s and 1.53 p electrons, of which the p orbital along the axis of Vzz holds 0.50 electrons, and the two across it 0.51 each on average. These counts move charge from anions to cations, so they compare only between sites with like neighbours, and to about 0.03 electron. In our tests an imbalance of under 0.2 electron followed the gradient poorly. In a few test crystals an s electron was worth about +3.6 mm/s of shift, and a p electron −0.4.", "The remaining notes are on the crystal's structure and ground state.", "At its size, the gap in r²SCAN+rVV10 is typically 20 to 40% too narrow, by our tests, and can be under half the real one."]}, "run_times": {"this_property": ["r²SCAN+rVV10 single point with electric field gradients (10 atoms, 5×5×5 k-mesh): 22 s on 4 vCPUs (Intel Xeon).", "r²SCAN+rVV10 single point (10 atoms, 5×5×5 k-mesh): 23 s on 4 vCPUs (Intel Xeon).", "Together these used 3.0 vCPU-minutes."]}}